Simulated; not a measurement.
{"formula": "Sr3GaN3", "space_group": "R3m", "property": "spin–orbit splittings at the band edges", "method": {"name": "r²SCAN with spin–orbit coupling", "program": "dft", "known_error": "In our tests on 11 semiconductors with no atom heavier than tellurium, r²SCAN's split-off energies were typically 5% under the measured ones (in Carrier and Wei, arXiv:cond-mat/0403409), while its gaps are usually too narrow, and its spin splittings have had only one test against measurement (Sakano et al., arXiv:1205.3005)."}, "notes": ["The bands, and so the gap, were made self-consistent with spin–orbit coupling, with no atom moved.", "Coordinates of k are in the reciprocal axes of the conventional cell.", "The remaining notes are on the crystal's structure and ground state.", "The gap in r²SCAN is typically 20 to 30% too narrow, by our tests."], "structure": {"cell": {"a": 10.943, "c": 4.022}, "sites": [["Sr", "9b", 0.1518, 0.8482, 0], ["Ga", "3a", 0, 0, 0.8005], ["N", "9b", 0.2331, 0.7669, 0.5151]], "relaxed_in": "r²SCAN", "starting_structure": "a calculated one from the Alexandria database"}, "values": {"r²SCAN_gap_without_the_coupling_eV": 1.35, "r²SCAN_gap_with_the_coupling_eV": 1.34, "valence_top_at": "near k = (0.01, 0.34, 0.02)", "conduction_bottom_at": "Γ", "valence_spin_splitting_meV": 15, "conduction_spin_splitting_meV": 0, "conduction_spin_splitting_coefficient_α_eV_Å": "under 0.05"}, "ground_state": {"method": "r²SCAN", "program": "dft", "energy_above_hull_meV_per_atom": 112, "magnetic_order": "none"}, "notes_on_the_results": {"notes": ["Without the coupling, neither edge is a threefold level that lies clear of the other bands, so no split-off energy is given.", "Spins at the valence edge: the band's two branches lie 15 meV apart. The edge is a valley away from the k-points at which time reversal makes them meet, so it has no linear coefficient.", "Spins at the conduction edge: the band's two branches lie within 1 meV of each other. Near Γ they have no splitting that is linear in k, or one with a coefficient under 0.05 eV Å. The fit gives about 0.009, which is too small to be resolved here.", "The remaining notes are on the crystal's structure and ground state.", "The crystal lies 112 meV per atom above another structure of this formula, a measured one (COD 4313275) in space group P6_3/m."]}, "run_times": {"this_property": ["r²SCAN+SOC single point with band energies (7 atoms, 112 k-points, with a search for the band edges over many further k-points): 10 s on 16 vCPUs (AMD EPYC)."]}}